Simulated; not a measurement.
{"material": "amorphous Si₆₆Ca₃₄ oxynitride with 7% N", "nominal_atomic_percent": {"Ca": 13.06, "N": 4.31, "O": 57.28, "Si": 25.35}, "how_its_cells_were_made": "The learned potential PET-MAD-S 1.6 cooled 6 melts of about 100 atoms (starting temperature 3600 to 4100 K) at 79 to 91 K/ps, with its pressure corrected to DFT's, to 45% of their starting temperature, and then to 300 K in a few ps. VASP, in r²SCAN+rVV10 without spin, then relaxed each glass's atoms and volume at 0 K. Springs kept the hot anions from pairing. So fast a quench leaves more disorder than a real glass has, and the composition may really crystallise or unmix.", "cells": 6, "density": {"method": "The volume that VASP's r²SCAN+rVV10 gave after the learned potential's quench.", "known_error": "It was 4% from the measured density (root mean square) in 45 oxide glasses and dense films.", "g_per_cm3": 2.65}, "thermal_conductivity": {"method": "Calculated by the harmonic theory of Allen and Feldman, in r²SCAN+rVV10 without spin, by our plane-wave PAW DFT code. That relaxed each cell's atoms again at its volume, to 0.003 eV/Å, and found its force constants by perturbation theory, at 500 eV and Γ. They were interpolated to 4×4×4 wavevectors, with the long-ranged forces of the Born charges. A mode's diffusivity sums its couplings to the others by the heat flux, and we gave that sum's delta function a Gaussian's standard deviation of 1.3 to 1.4 meV, which is four spacings of the lower half of the modes. The modes have Bose–Einstein statistics, and the structure is frozen at every temperature. Anharmonicity, the long free paths of sound waves, any electrons' heat and a film's interfaces are left out.", "known_error": "It usually reads low, and it failed its check on films. For about 55 bulk oxide glasses at room temperature, it gave a median 0.8 of the measured value, and 0.65 to 1.1 for eight in ten. About a quarter of those were measured as diffusivities, which we multiplied by our own heat capacities. For 19 oxide and nitride films the median was 0.8 too, but that range was 0.5 to 1.6, and it predicted the changes between one laboratory's films no better than assuming none. In–Zn and In–Ga–Zn oxides read 0.45 to 0.75, and no oxide of Hf or Zr could be checked. Other temperatures are nearly unchecked, and the cold values can be much lower still, as Si₃N₄'s was at 100 K.", "numerical_tests": "In tests on three to fourteen oxide cells each, other k-points, a higher cutoff or HSE06 moved the value at 300 K by under 2%. Twice the atoms moved Al₂O₃'s by 2%, and SiO₂'s by −1 ± 8%. VASP's force constants, with our own sum, agreed within 3% in two cells.", "at_300_k_w_per_m_k": 0.827, "its_standard_error_over_the_cells": 0.01, "by_cell_at_300_k_w_per_m_k": {"1": 0.809, "2": 0.858, "3": 0.861, "4": 0.77, "5": 0.853, "6": 0.809}, "thermal_diffusivity_at_300_k_mm2_per_s": 0.428, "by_temperature_w_per_m_k": {"100 K": 0.438, "150 K": 0.595, "200 K": 0.7, "250 K": 0.773, "300 K": 0.827, "400 K": 0.899, "500 K": 0.945, "600 K": 0.974}}, "minimum_thermal_conductivity": {"method": "Cahill and Pohl's formula, for comparison, with the speeds of sound from Voigt's averages of VASP's r²SCAN+rVV10 elastic constants. For those a learned potential proposed how the ions follow a strain.", "known_error": "For about 75 oxides and nitrides, the value at 300 K was a median 1.0 times the measured one, and 0.7 to 1.6 for eight in ten. Such cells' Young's moduli average about a fifth under the measured ones, so the speeds are probably a tenth low.", "longitudinal_and_transverse_speeds_km_per_s": [5.65, 3.17], "at_300_k_w_per_m_k": 1.0, "at_high_temperature_w_per_m_k": 1.2}, "thermodynamics": {"method": "Our harmonic sums over the same r²SCAN+rVV10 modes of our DFT code, at constant volume.", "known_error": "They weren't checked against measurements. They leave out anharmonicity, expansion, the glass transition and the configurational entropy.", "heat_capacity_j_per_g_k": {"100 K": 0.282, "150 K": 0.433, "200 K": 0.553, "250 K": 0.65, "300 K": 0.728, "400 K": 0.845, "500 K": 0.921, "600 K": 0.973}, "vibrational_entropy_at_300_k_j_per_k_and_mole_of_atoms": 16.1, "zero_point_energy_mev_per_atom": 92.2}, "vibrations": {"method": "Our sums over the same harmonic r²SCAN+rVV10 modes and Allen–Feldman diffusivities of our DFT code, with the cells pooled. A participation ratio is 1 where all atoms share a mode's energy equally.", "known_error": "They weren't checked against measurements. In four cells of various glasses, VASP's wavenumbers agreed within about 5 cm⁻¹ (root mean square). So small a cell describes the lowest band poorly, and overstates a localised mode's participation ratio.", "columns": ["per cent of the modes", "their mean diffusivity in mm²/s", "per cent of the conductivity at 300 K", "their mean participation ratio at Γ", "per cent of the infrared intensity at Γ, by the Born charges of every cell"], "by_wavenumber_per_cm": {"0 to 100": [6.5, 0.821, 19.2, 0.36, 0.6], "100 to 200": [14.9, 0.599, 31.0, 0.39, 2.9], "200 to 300": [14.5, 0.44, 20.6, 0.42, 4.7], "300 to 400": [12.9, 0.332, 12.3, 0.44, 6.5], "400 to 500": [12.0, 0.3, 9.0, 0.43, 10.9], "500 to 600": [6.4, 0.213, 2.9, 0.35, 4.4], "600 to 700": [4.5, 0.166, 1.2, 0.27, 2.7], "700 to 800": [5.5, 0.166, 1.2, 0.24, 5.4], "800 to 900": [3.3, 0.072, 0.3, 0.12, 8.3], "900 to 1000": [7.2, 0.135, 0.8, 0.15, 25.0], "1000 to 1100": [8.2, 0.218, 1.1, 0.2, 20.8], "1100 to 1200": [3.6, 0.223, 0.4, 0.1, 6.8], "1200 to 1300": [0.4, 0.129, 0.0, 0.04, 1.1]}}, "dielectric_response": {"method": "Perturbation theory in r²SCAN+rVV10 by our DFT code, on a shifted 2×2×2 mesh, with the ions' part from the harmonic modes at Γ. One soft mode can dominate that part in a cell, so these are medians over every cell.", "known_error": "These weren't themselves checked against measurements. In 356 oxide cells both constants were a median 2% above those of a method in VASP, whose static constant erred by about 25% against measured oxides. That one was 1.6 to 1.8 times too high for five of nine films with much La or Zr, and only 0.4 to 0.6 of the four highest measured constants, those of Nb₂O₅, SrTa₂O₆, LaLuO₃ and a bismuth borate.", "electronic_dielectric_constant": 2.62, "static_dielectric_constant": 7.57, "mean_born_charges_e": {"Ca": 2.36, "N": -2.03, "O": -1.75, "Si": 3.08}}, "run_times": ["r²SCAN+rVV10 relaxation, perturbation theory with a field and Allen–Feldman sums in our DFT code, 6 runs (99 to 104 atoms): 369 to 556 s each on 16 vCPUs (AMD EPYC)."]}